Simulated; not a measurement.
{"material": "Zr(0001) on NiSi(011) (MnP structure)", "family": "metal films on ceramics with which they would react", "design": {"metal": "Zr(0001)", "substrate": "NiSi(011)"}, "interface": "Zr(0001) on NiSi(011) (MnP structure)", "metal_structure": "hcp", "model": "A clean film on a clean face, at 0 K. It is strained to a common cell with at least six of its atoms to a layer, and never to a smaller one or a multiple of that, even where the two lattices match, so it usually meets the face at many different sites. The work of adhesion is the work to part them, or twice the metal's surface energy if that is less. The contact angle follows from it by the Young–Dupré equation.", "method": "r²SCAN+rVV10 with PAW at 450 eV, in the DFT code. The learned potential PET-MAD searched for the face's reconstruction and the film's placing, and DFT relaxed the lowest that it found, with the ceramic's lower half held and the film's outer layers rigid. There is no dipole correction. Each material's crystal and surface energy, and an insulator's band edges, were calculated once beforehand, and aren't among this design's timed runs.", "check_against_measurements": {"summary": "This method failed its check. On 45 pairs that would react, changes in the work of adhesion were 1.3 J/m² from those of liquid drops, mostly read at second hand, where 0.45 was allowed and predicting none gives 0.94. Under half of the large changes had the right sign. The drops' works were divided by 0.78, for temperature. A real drop lies on the products of its reaction, while this film lies on the unreacted crystal. The angle was not scored, and the height and any barrier are unchecked.", "properties": {}}, "caution": "Some of these results are doubtful; see the notes after them.", "work_of_adhesion_J_per_m2": 3.9, "work_to_part_J_per_m2": 4.09, "work_to_part_before_sides_relax_J_per_m2": 5.1, "work_to_part_by_PET_MAD_J_per_m2": 3.68, "given_back_as_sides_relax_J_per_m2": {"film": 0.84, "ceramic": 0.16}, "contact_angle_degrees": 0, "metal_surface_energy_J_per_m2": 1.95, "ceramic_surface_energy_mean_of_both_faces_J_per_m2": 1.97, "first_layer_above_highest_ceramic_atom_angstrom": 1.42, "first_layer_to_nearest_ceramic_atom": {"Zr–Si": {"least_angstrom": 2.62, "mean_angstrom": 2.67, "film_atoms": 11, "film_atoms_near_the_least": 11, "near_means_within_angstrom": 0.35}, "Zr–Ni": {"least_angstrom": 2.65, "mean_angstrom": 2.9, "film_atoms": 11, "film_atoms_near_the_least": 6, "near_means_within_angstrom": 0.35}}, "in_the_top_angstrom_of_a_cell_of_the_bare_face": "2 Si and 4 Ni", "area_angstrom2": 99.2, "film_principal_strains": [0.0434, -0.0456], "angle_as_laid_between_film_shortest_in_plane_bond_and_face_shortest_repeat_degrees": 10.3, "k_mesh": [3, 2, 1], "crystals": ["NiSi is indexed in Pnma, with a = 5.106 Å, b = 3.337 Å, c = 5.549 Å, as DFT relaxed it. It started from the Crystallography Open Database's entry 2300558, which PET-MAD relaxed first."], "structure_relaxed_by_PET_MAD": {"cell_angstrom": [[5.106, 6.475, 0.0], [-10.213, 6.475, 0.0], [0.0, 0.0, 27.995]], "elements": ["Si", "Si", "Si", "Si", "Si", "Si", "Ni", "Ni", "Ni", "Ni", "Ni", "Ni", "Ni", "Ni", "Ni", "Ni", "Ni", "Ni", "Si", "Si", "Si", "Si", "Si", "Si", "Si", "Si", "Si", "Si", "Si", "Si", "Ni", "Ni", "Ni", "Ni", "Ni", "Ni", "Ni", "Ni", "Ni", "Ni", "Ni", "Ni", "Si", "Si", "Si", "Si", "Si", "Si", "Si", "Si", "Si", "Si", "Si", "Si", "Ni", "Ni", "Ni", "Ni", "Ni", "Ni", "Ni", "Ni", "Ni", "Ni", "Ni", "Ni", "Si", "Si", "Si", "Si", "Si", "Si", "Zr", "Zr", "Zr", "Zr", "Zr", "Zr", "Zr", "Zr", "Zr", "Zr", "Zr", "Zr", "Zr", "Zr", "Zr", "Zr", "Zr", "Zr", "Zr", "Zr", "Zr", "Zr", "Zr", "Zr", "Zr", "Zr", "Zr", "Zr", "Zr", "Zr", "Zr", "Zr", "Zr", "Zr", "Zr", "Zr", "Zr", "Zr", "Zr", "Zr", "Zr", "Zr", "Zr", "Zr"], "positions_angstrom": [[-1.682, 9.286, 5.5], [-6.788, 9.286, 5.5], [-1.682, 2.811, 5.5], [-5.974, 6.049, 5.501], [4.239, 6.049, 5.501], [-0.868, 6.049, 5.501], [-5.103, 7.994, 6.281], [0.003, 1.52, 6.281], [0.003, 7.994, 6.281], [-2.553, 11.231, 6.278], [2.553, 4.756, 6.278], [-2.553, 4.756, 6.278], [-5.17, 4.122, 6.485], [-5.17, 10.596, 6.485], [-0.064, 4.122, 6.485], [-2.487, 7.359, 6.486], [-7.593, 7.359, 6.486], [2.62, 7.359, 6.486], [-9.283, 6.051, 7.211], [0.93, 6.051, 7.211], [-4.177, 6.051, 7.211], [-3.479, 9.289, 7.211], [1.627, 2.815, 7.211], [-3.479, 2.815, 7.211], [-6.713, 4.282, 8.248], [-6.713, 10.757, 8.248], [-1.606, 4.282, 8.248], [-0.946, 7.519, 8.248], [-6.053, 7.519, 8.248], [-0.946, 1.044, 8.248], [-5.066, 9.448, 8.989], [0.041, 2.973, 8.989], [0.041, 9.448, 8.989], [-7.7, 6.211, 8.989], [2.513, 6.211, 8.989], [-2.594, 6.211, 8.989], [-5.145, 5.646, 9.33], [-5.135, 12.122, 9.335], [-0.029, 5.637, 9.347], [-2.525, 8.883, 9.323], [-7.622, 8.884, 9.326], [-2.513, 2.415, 9.307], [-4.165, 7.574, 10.116], [-9.256, 7.572, 10.128], [0.926, 7.578, 10.05], [-3.503, 10.802, 10.141], [1.614, 4.325, 10.159], [-3.509, 4.321, 10.11], [-0.956, 9.117, 11.094], [-6.071, 9.169, 11.106], [-0.882, 2.732, 11.072], [-6.738, 5.901, 11.095], [3.493, 5.896, 11.095], [-1.642, 5.849, 11.092], [-5.085, 11.044, 11.968], [0.069, 4.627, 12.001], [-5.1, 4.521, 11.908], [-2.584, 7.777, 11.936], [-7.687, 7.818, 11.975], [2.537, 7.836, 11.732], [-2.492, 10.505, 12.183], [2.605, 4.129, 12.224], [-2.53, 3.978, 12.129], [-0.078, 7.232, 12.064], [-5.163, 7.28, 12.142], [-0.062, 0.82, 12.15], [-4.105, 9.143, 12.893], [0.989, 2.745, 12.918], [0.992, 9.018, 12.927], [-8.672, 5.945, 12.918], [1.599, 6.189, 13.085], [-3.57, 5.873, 12.847], [-1.244, 5.87, 14.135], [3.637, 8.883, 14.051], [1.197, 4.433, 15.036], [-3.899, 7.41, 14.994], [-3.696, 4.152, 14.955], [-1.314, 9.042, 14.279], [-6.484, 9.135, 14.22], [-6.282, 5.834, 14.121], [-3.7, 10.697, 15.03], [-8.99, 7.623, 15.025], [-6.21, 12.231, 14.282], [-0.61, 5.861, 17.288], [-1.328, 2.93, 17.141], [2.788, 6.396, 17.231], [-2.702, 8.37, 17.377], [-3.671, 5.295, 17.547], [0.607, 8.651, 17.191], [-5.566, 10.33, 17.185], [-6.249, 7.428, 17.083], [-1.453, 10.96, 17.063], [-8.432, 9.59, 17.493], [-9.281, 6.432, 17.524], [-2.072, 4.639, 19.926], [2.106, 8.171, 19.926], [1.178, 5.228, 19.926], [-4.393, 6.994, 19.926], [-5.321, 4.051, 19.926], [-1.143, 7.582, 19.926], [-6.714, 9.348, 19.926], [-7.642, 6.405, 19.926], [-3.464, 9.937, 19.926], [-9.963, 8.76, 19.926], [-5.785, 12.291, 19.926], [-0.679, 5.817, 22.495], [-1.607, 2.874, 22.495], [2.571, 6.405, 22.495], [-3.0, 8.171, 22.495], [-3.928, 5.228, 22.495], [0.25, 8.76, 22.495], [-5.321, 10.526, 22.495], [-6.25, 7.582, 22.495], [-2.072, 11.114, 22.495], [-8.571, 9.937, 22.495], [-9.499, 6.994, 22.495]]}, "structure_relaxed_by_DFT": {"cell_angstrom": [[5.106, 6.475, 0.0], [-10.213, 6.475, 0.0], [0.0, 0.0, 27.995]], "elements": ["Si", "Si", "Si", "Si", "Si", "Si", "Ni", "Ni", "Ni", "Ni", "Ni", "Ni", "Ni", "Ni", "Ni", "Ni", "Ni", "Ni", "Si", "Si", "Si", "Si", "Si", "Si", "Si", "Si", "Si", "Si", "Si", "Si", "Ni", "Ni", "Ni", "Ni", "Ni", "Ni", "Ni", "Ni", "Ni", "Ni", "Ni", "Ni", "Si", "Si", "Si", "Si", "Si", "Si", "Si", "Si", "Si", "Si", "Si", "Si", "Ni", "Ni", "Ni", "Ni", "Ni", "Ni", "Ni", "Ni", "Ni", "Ni", "Ni", "Ni", "Si", "Si", "Si", "Si", "Si", "Si", "Zr", "Zr", "Zr", "Zr", "Zr", "Zr", "Zr", "Zr", "Zr", "Zr", "Zr", "Zr", "Zr", "Zr", "Zr", "Zr", "Zr", "Zr", "Zr", "Zr", "Zr", "Zr", "Zr", "Zr", "Zr", "Zr", "Zr", "Zr", "Zr", "Zr", "Zr", "Zr", "Zr", "Zr", "Zr", "Zr", "Zr", "Zr", "Zr", "Zr", "Zr", "Zr", "Zr", "Zr"], "positions_angstrom": [[-1.682, 9.286, 5.5], [-6.788, 9.286, 5.5], [-1.682, 2.811, 5.5], [-5.974, 6.049, 5.501], [4.239, 6.049, 5.501], [-0.868, 6.049, 5.501], [-5.103, 7.994, 6.281], [0.003, 1.52, 6.281], [0.003, 7.994, 6.281], [-2.553, 11.231, 6.278], [2.553, 4.756, 6.278], [-2.553, 4.756, 6.278], [-5.17, 4.122, 6.485], [-5.17, 10.596, 6.485], [-0.064, 4.122, 6.485], [-2.487, 7.359, 6.486], [-7.593, 7.359, 6.486], [2.62, 7.359, 6.486], [-9.283, 6.051, 7.211], [0.93, 6.051, 7.211], [-4.177, 6.051, 7.211], [-3.479, 9.289, 7.211], [1.627, 2.815, 7.211], [-3.479, 2.815, 7.211], [-6.713, 4.282, 8.248], [-6.713, 10.757, 8.248], [-1.606, 4.282, 8.248], [-0.946, 7.519, 8.248], [-6.053, 7.519, 8.248], [-0.946, 1.044, 8.248], [-5.066, 9.448, 8.989], [0.041, 2.973, 8.989], [0.041, 9.448, 8.989], [-7.7, 6.211, 8.989], [2.513, 6.211, 8.989], [-2.594, 6.211, 8.989], [-5.143, 5.625, 9.31], [-5.138, 12.102, 9.311], [-0.031, 5.623, 9.32], [-2.522, 8.866, 9.308], [-7.623, 8.869, 9.311], [-2.505, 2.402, 9.297], [-4.184, 7.567, 10.096], [-9.263, 7.561, 10.107], [0.925, 7.572, 10.044], [-3.488, 10.797, 10.113], [1.626, 4.327, 10.134], [-3.493, 4.317, 10.112], [-0.927, 9.102, 11.086], [-6.077, 9.136, 11.11], [-0.877, 2.695, 11.083], [-6.731, 5.879, 11.095], [3.483, 5.878, 11.093], [-1.628, 5.845, 11.081], [-5.092, 11.02, 11.913], [0.085, 4.606, 11.937], [-5.089, 4.508, 11.904], [-2.588, 7.775, 11.865], [-7.687, 7.788, 11.959], [2.551, 7.809, 11.739], [-2.484, 10.468, 12.143], [2.6, 4.097, 12.195], [-2.494, 3.969, 12.126], [-0.058, 7.227, 12.053], [-5.162, 7.262, 12.129], [-0.046, 0.781, 12.116], [-4.101, 9.127, 12.861], [0.987, 2.718, 12.88], [1.032, 8.998, 12.925], [-8.673, 5.886, 12.873], [1.591, 6.161, 13.088], [-3.562, 5.873, 12.81], [-1.214, 5.922, 14.053], [3.624, 8.783, 14.077], [1.117, 4.393, 14.978], [-3.88, 7.413, 14.942], [-3.646, 4.182, 14.906], [-1.299, 9.04, 14.186], [-6.48, 9.147, 14.218], [-6.275, 5.825, 14.093], [-3.717, 10.667, 14.999], [-8.915, 7.566, 14.929], [-6.203, 12.185, 14.234], [-0.669, 5.798, 17.204], [-1.333, 2.829, 17.176], [2.736, 6.367, 17.127], [-2.688, 8.289, 17.276], [-3.767, 5.233, 17.472], [0.632, 8.659, 17.097], [-5.513, 10.373, 17.208], [-6.219, 7.409, 17.035], [-1.549, 10.926, 17.012], [-8.39, 9.609, 17.367], [-9.374, 6.57, 17.442], [-2.094, 4.598, 19.829], [2.084, 8.13, 19.829], [1.156, 5.187, 19.829], [-4.415, 6.953, 19.829], [-5.344, 4.01, 19.829], [-1.166, 7.542, 19.829], [-6.736, 9.307, 19.829], [-7.665, 6.364, 19.829], [-3.487, 9.896, 19.829], [-9.986, 8.719, 19.829], [-5.808, 12.25, 19.829], [-0.701, 5.776, 22.398], [-1.63, 2.833, 22.398], [2.548, 6.364, 22.398], [-3.022, 8.13, 22.398], [-3.951, 5.187, 22.398], [0.227, 8.719, 22.398], [-5.344, 10.485, 22.398], [-6.272, 7.542, 22.398], [-2.094, 11.073, 22.398], [-8.593, 9.896, 22.398], [-9.522, 6.953, 22.398]]}, "work_of_adhesion_is_capped": "The calculated work to part is larger than the metal's own work of cohesion, so the work of adhesion is the latter. The work to part is the interface's, and a margin of under about 0.1 J/m² doesn't settle which would break first.", "notes_on_the_results": {"warnings": ["The first layer's atoms have moved sideways against one another by 1.1 Å in rms, so that layer has turned or rearranged under the rest of the film, and the results are for that structure. In PET-MAD this placing takes 3.68 J/m² to part, against a median of 3.68 for all 16.", "The ceramic's top, from which the height is taken, is at its highest Si, and 0.26 Å above the bare face's. Of the atoms in its outer 1 Å, 1 of 6 Si has risen by 0.26 Å and 3 of 12 Ni have risen by 0.10 to 0.15 Å. The rest have kept their heights within 0.1 Å.", "By PET-MAD's energies of known phases, these two would react, by 0.55 eV an atom. This is their contact before any new phase has grown."]}, "run_times": ["search of a film's placings with PET-MAD (116 atoms): 153 s on 16 vCPUs (Intel Xeon).", "r²SCAN+rVV10 relaxation of a slab, 6 runs (44 to 116 atoms): 54 to 703 s each on 16 vCPUs (AMD EPYC, Intel Xeon)."]}